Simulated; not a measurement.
{"formula": "CsSiB3O7", "space_group": "Pna2_1", "property": "infrared spectrum", "method": {"name": "r²SCAN, from the harmonic vibrations at Γ and the Born charges", "program": "dft", "known_error": "In our tests of r²SCAN on 200 measured infrared and Raman lines of 41 crystals, half of the frequencies were within 1.6% and nine in ten within 7%, soft ones worst, but no intensity was compared with a measurement."}, "notes": ["By symmetry, the optical modes are 36A2, seen in Raman spectra alone; and 35A1 + 35B1 + 35B2, seen in both Raman and infrared spectra.", "Only a few kinds of bond are examined in naming a mode's motion, so it may also stretch others.", "The lines are at their harmonic, transverse frequencies. Stability away from Γ wasn't calculated. Intensities are areas, averaged over directions and for a mole of the formula as it's written. A relative one has the largest as 100, and is null where symmetry forbids the line. Brackets give the direction of the field that is absorbed. Only the main shares of the kinetic energy are given.", "The remaining notes are on the crystal's structure and ground state.", "The gap in r²SCAN is typically 20 to 30% too narrow, by our tests."], "values": {"infrared_active_lines": 105, "strongest_line_cm-1": 1231, "its_intensity_km_per_mol": 2164, "total_intensity_km_per_mol": 9738, "highest_polar_longitudinal_frequency_cm-1": 1548, "lines": [{"frequency_cm-1": 44, "symmetry": "A1 (∥ c)", "relative_intensity": 0, "raman_active": true, "kinetic_energy": "Cs 97%"}, {"frequency_cm-1": 45, "symmetry": "B2 (∥ b)", "relative_intensity": 0, "raman_active": true, "kinetic_energy": "Cs 65%, O 25%"}, {"frequency_cm-1": 50, "symmetry": "B1 (∥ a)", "relative_intensity": 0, "raman_active": true, "kinetic_energy": "Cs 93%"}, {"frequency_cm-1": 52, "symmetry": "A2", "relative_intensity": null, "raman_active": true, "kinetic_energy": "Cs 91%"}, {"frequency_cm-1": 54, "symmetry": "A1 (∥ c)", "relative_intensity": 0, "raman_active": true, "kinetic_energy": "Cs 92%"}, {"frequency_cm-1": 56, "symmetry": "B2 (∥ b)", "relative_intensity": 0, "raman_active": true, "kinetic_energy": "Cs 86%"}, {"frequency_cm-1": 59, "symmetry": "A2", "relative_intensity": null, "raman_active": true, "kinetic_energy": "Cs 93%"}, {"frequency_cm-1": 64, "symmetry": "A2", "relative_intensity": null, "raman_active": true, "kinetic_energy": "Cs 99%"}, {"frequency_cm-1": 64, "symmetry": "B1 (∥ a)", "relative_intensity": 0, "raman_active": true, "kinetic_energy": "Cs 90%"}, {"frequency_cm-1": 70, "symmetry": "B1 (∥ a)", "relative_intensity": 0, "raman_active": true, "kinetic_energy": "Cs 68%, O 22%"}, {"frequency_cm-1": 73, "symmetry": "B2 (∥ b)", "relative_intensity": 0, "raman_active": true, "kinetic_energy": "Cs 67%, O 23%"}, {"frequency_cm-1": 83, "symmetry": "A1 (∥ c)", "relative_intensity": 0, "raman_active": true, "kinetic_energy": "O 49%, Cs 30%"}, {"frequency_cm-1": 86, "symmetry": "A2", "relative_intensity": null, "raman_active": true, "kinetic_energy": "O 59%, Cs 15%"}, {"frequency_cm-1": 89, "symmetry": "A1 (∥ c)", "relative_intensity": 0, "raman_active": true, "kinetic_energy": "O 49%, Cs 32%"}, {"frequency_cm-1": 92, "symmetry": "B1 (∥ a)", "relative_intensity": 0, "raman_active": true, "kinetic_energy": "O 73%, B 17%"}, {"frequency_cm-1": 96, "symmetry": "B2 (∥ b)", "relative_intensity": 0, "raman_active": true, "kinetic_energy": "O 48%, Cs 33%"}, {"frequency_cm-1": 116, "symmetry": "A1 (∥ c)", "relative_intensity": 0, "raman_active": true, "kinetic_energy": "O 75%, B 19%", "motion": "shifts B₃O₇ groups"}, {"frequency_cm-1": 117, "symmetry": "B1 (∥ a)", "relative_intensity": 0, "raman_active": true, "kinetic_energy": "O 83%"}, {"frequency_cm-1": 118, "symmetry": "A2", "relative_intensity": null, "raman_active": true, "kinetic_energy": "O 77%, B 21%"}, {"frequency_cm-1": 123, "symmetry": "B2 (∥ b)", "relative_intensity": 0, "raman_active": true, "kinetic_energy": "O 78%, B 17%"}, {"frequency_cm-1": 123, "symmetry": "B1 (∥ a)", "relative_intensity": 0, "raman_active": true, "kinetic_energy": "O 88%", "motion": "turns B₃O₇ groups"}, {"frequency_cm-1": 124, "symmetry": "A1 (∥ c)", "relative_intensity": 0, "raman_active": true, "kinetic_energy": "O 75%, B 20%"}, {"frequency_cm-1": 131, "symmetry": "B2 (∥ b)", "relative_intensity": 0, "raman_active": true, "kinetic_energy": "O 86%", "motion": "turns B₃O₇ groups"}, {"frequency_cm-1": 144, "symmetry": "A2", "relative_intensity": null, "raman_active": true, "kinetic_energy": "O 85%", "motion": "bends B₃O₇ groups"}, {"frequency_cm-1": 150, "symmetry": "A2", "relative_intensity": null, "raman_active": true, "kinetic_energy": "O 88%"}, {"frequency_cm-1": 164, "symmetry": "A1 (∥ c)", "relative_intensity": 0, "raman_active": true, "kinetic_energy": "O 98%", "motion": "bends B₃O₇ groups"}, {"frequency_cm-1": 167, "symmetry": "B2 (∥ b)", "relative_intensity": 0, "raman_active": true, "kinetic_energy": "O 89%", "motion": "bends B₃O₇ groups"}, {"frequency_cm-1": 173, "symmetry": "B1 (∥ a)", "relative_intensity": 0, "raman_active": true, "kinetic_energy": "O 75%, Si 19%", "motion": "bends B₃O₇ groups"}, {"frequency_cm-1": 175, "symmetry": "A1 (∥ c)", "relative_intensity": 0, "raman_active": true, "kinetic_energy": "O 90%", "motion": "bends B₃O₇ groups"}, {"frequency_cm-1": 175, "symmetry": "A2", "relative_intensity": null, "raman_active": true, "kinetic_energy": "O 89%"}, {"frequency_cm-1": 199, "symmetry": "A2", "relative_intensity": null, "raman_active": true, "kinetic_energy": "O 82%"}, {"frequency_cm-1": 199, "symmetry": "B1 (∥ a)", "relative_intensity": 0, "raman_active": true, "kinetic_energy": "O 82%"}, {"frequency_cm-1": 203, "symmetry": "B2 (∥ b)", "relative_intensity": 0, "raman_active": true, "kinetic_energy": "O 89%", "motion": "bends B₃O₇ groups"}, {"frequency_cm-1": 221, "symmetry": "A1 (∥ c)", "relative_intensity": 0, "raman_active": true, "kinetic_energy": "O 86%", "motion": "turns B₃O₇ groups"}, {"frequency_cm-1": 222, "symmetry": "B2 (∥ b)", "relative_intensity": 0, "raman_active": true, "kinetic_energy": "O 87%", "motion": "bends B₃O₇ groups"}, {"frequency_cm-1": 225, "symmetry": "A2", "relative_intensity": null, "raman_active": true, "kinetic_energy": "O 71%, B 17%"}, {"frequency_cm-1": 227, "symmetry": "B1 (∥ a)", "relative_intensity": 0, "raman_active": true, "kinetic_energy": "O 89%"}, {"frequency_cm-1": 246, "symmetry": "A1 (∥ c)", "relative_intensity": 0, "raman_active": true, "kinetic_energy": "O 79%", "motion": "turns B₃O₇ groups"}, {"frequency_cm-1": 261, "symmetry": "A2", "relative_intensity": null, "raman_active": true, "kinetic_energy": "O 88%"}, {"frequency_cm-1": 282, "symmetry": "B2 (∥ b)", "relative_intensity": 0, "raman_active": true, "kinetic_energy": "O 87%"}, {"frequency_cm-1": 284, "symmetry": "B1 (∥ a)", "relative_intensity": 0, "raman_active": true, "kinetic_energy": "O 91%", "motion": "bends B₃O₇ groups"}, {"frequency_cm-1": 315, "symmetry": "A1 (∥ c)", "relative_intensity": 0, "raman_active": true, "kinetic_energy": "O 72%, Si 24%", "motion": "bends B₃O₇ groups"}, {"frequency_cm-1": 330, "symmetry": "B1 (∥ a)", "relative_intensity": 2, "raman_active": true, "kinetic_energy": "O 74%"}, {"frequency_cm-1": 346, "symmetry": "B2 (∥ b)", "relative_intensity": 0, "raman_active": true, "kinetic_energy": "O 76%, Si 15%", "motion": "bends B₃O₇ groups"}, {"frequency_cm-1": 348, "symmetry": "A2", "relative_intensity": null, "raman_active": true, "kinetic_energy": "O 74%, Si 21%", "motion": "bends B₃O₇ groups"}, {"frequency_cm-1": 358, "symmetry": "B1 (∥ a)", "relative_intensity": 0, "raman_active": true, "kinetic_energy": "O 66%, Si 29%", "motion": "bends B₃O₇ groups"}, {"frequency_cm-1": 378, "symmetry": "A1 (∥ c)", "relative_intensity": 0, "raman_active": true, "kinetic_energy": "O 82%", "motion": "bends B₃O₇ groups"}, {"frequency_cm-1": 381, "symmetry": "A2", "relative_intensity": null, "raman_active": true, "kinetic_energy": "O 71%, Si 21%", "motion": "bends B₃O₇ groups"}, {"frequency_cm-1": 382, "symmetry": "B2 (∥ b)", "relative_intensity": 0, "raman_active": true, "kinetic_energy": "O 76%", "motion": "bends B₃O₇ groups"}, {"frequency_cm-1": 394, "symmetry": "A1 (∥ c)", "relative_intensity": 0, "raman_active": true, "kinetic_energy": "O 75%, Si 19%", "motion": "bends B₃O₇ groups"}, {"frequency_cm-1": 395, "symmetry": "B1 (∥ a)", "relative_intensity": 0, "raman_active": true, "kinetic_energy": "O 88%", "motion": "bends B₃O₇ groups"}, {"frequency_cm-1": 397, "symmetry": "A2", "relative_intensity": null, "raman_active": true, "kinetic_energy": "O 91%", "motion": "bends B₃O₇ groups"}, {"frequency_cm-1": 402, "symmetry": "B2 (∥ b)", "relative_intensity": 0, "raman_active": true, "kinetic_energy": "O 83%", "motion": "bends B₃O₇ groups"}, {"frequency_cm-1": 413, "symmetry": "B2 (∥ b)", "relative_intensity": 0, "raman_active": true, "kinetic_energy": "O 77%, Si 17%", "motion": "bends B₃O₇ groups"}, {"frequency_cm-1": 414, "symmetry": "B1 (∥ a)", "relative_intensity": 0, "raman_active": true, "kinetic_energy": "O 84%", "motion": "bends B₃O₇ groups"}, {"frequency_cm-1": 422, "symmetry": "A1 (∥ c)", "relative_intensity": 1, "raman_active": true, "kinetic_energy": "O 89%", "motion": "bends B₃O₇ groups"}, {"frequency_cm-1": 424, "symmetry": "A2", "relative_intensity": null, "raman_active": true, "kinetic_energy": "O 83%", "motion": "bends B₃O₇ groups"}, {"frequency_cm-1": 431, "symmetry": "B1 (∥ a)", "relative_intensity": 4, "raman_active": true, "kinetic_energy": "O 79%", "motion": "bends B₃O₇ groups"}, {"frequency_cm-1": 455, "symmetry": "A1 (∥ c)", "relative_intensity": 0, "raman_active": true, "kinetic_energy": "O 80%", "motion": "bends B₃O₇ groups"}, {"frequency_cm-1": 459, "symmetry": "B1 (∥ a)", "relative_intensity": 0, "raman_active": true, "kinetic_energy": "O 78%, B 16%", "motion": "bends B₃O₇ groups"}, {"frequency_cm-1": 472, "symmetry": "A1 (∥ c)", "relative_intensity": 5, "raman_active": true, "kinetic_energy": "O 74%", "motion": "bends B₃O₇ groups"}, {"frequency_cm-1": 473, "symmetry": "B2 (∥ b)", "relative_intensity": 0, "raman_active": true, "kinetic_energy": "O 82%", "motion": "bends B₃O₇ groups"}, {"frequency_cm-1": 476, "symmetry": "A2", "relative_intensity": null, "raman_active": true, "kinetic_energy": "O 75%", "motion": "bends B₃O₇ groups"}, {"frequency_cm-1": 479, "symmetry": "B2 (∥ b)", "relative_intensity": 2, "raman_active": true, "kinetic_energy": "O 72%", "motion": "bends B₃O₇ groups"}, {"frequency_cm-1": 484, "symmetry": "A2", "relative_intensity": null, "raman_active": true, "kinetic_energy": "O 80%", "motion": "bends B₃O₇ groups"}, {"frequency_cm-1": 502, "symmetry": "A2", "relative_intensity": null, "raman_active": true, "kinetic_energy": "O 62%, Si 24%", "motion": "bends B₃O₇ groups"}, {"frequency_cm-1": 519, "symmetry": "A1 (∥ c)", "relative_intensity": 4, "raman_active": true, "kinetic_energy": "O 70%, Si 20%", "motion": "bends B₃O₇ groups"}, {"frequency_cm-1": 528, "symmetry": "B2 (∥ b)", "relative_intensity": 2, "raman_active": true, "kinetic_energy": "O 54%, Si 29%, B 17%"}, {"frequency_cm-1": 535, "symmetry": "B1 (∥ a)", "relative_intensity": 0, "raman_active": true, "kinetic_energy": "O 64%, Si 24%", "motion": "bends B₃O₇ groups"}, {"frequency_cm-1": 574, "symmetry": "B2 (∥ b)", "relative_intensity": 2, "raman_active": true, "kinetic_energy": "O 80%", "motion": "bends B₃O₇ groups"}, {"frequency_cm-1": 576, "symmetry": "A2", "relative_intensity": null, "raman_active": true, "kinetic_energy": "O 68%, Si 18%", "motion": "bends B₃O₇ groups"}, {"frequency_cm-1": 592, "symmetry": "A1 (∥ c)", "relative_intensity": 0, "raman_active": true, "kinetic_energy": "O 80%", "motion": "bends B₃O₇ groups"}, {"frequency_cm-1": 601, "symmetry": "B1 (∥ a)", "relative_intensity": 0, "raman_active": true, "kinetic_energy": "O 68%, B 17%, Si 16%", "motion": "bends B₃O₇ groups"}, {"frequency_cm-1": 602, "symmetry": "A1 (∥ c)", "relative_intensity": 0, "raman_active": true, "kinetic_energy": "O 66%, B 32%", "motion": "bends B₃O₇ groups"}, {"frequency_cm-1": 609, "symmetry": "B2 (∥ b)", "relative_intensity": 0, "raman_active": true, "kinetic_energy": "O 66%, B 32%", "motion": "bends B₃O₇ groups"}, {"frequency_cm-1": 613, "symmetry": "A2", "relative_intensity": null, "raman_active": true, "kinetic_energy": "O 70%, B 30%", "motion": "bends B₃O₇ groups"}, {"frequency_cm-1": 622, "symmetry": "B1 (∥ a)", "relative_intensity": 0, "raman_active": true, "kinetic_energy": "O 73%, B 26%", "motion": "bends B₃O₇ groups"}, {"frequency_cm-1": 650, "symmetry": "A2", "relative_intensity": null, "raman_active": true, "kinetic_energy": "B 84%", "motion": "bends B₃O₇ groups"}, {"frequency_cm-1": 651, "symmetry": "A1 (∥ c)", "relative_intensity": 0, "raman_active": true, "kinetic_energy": "B 84%", "motion": "bends B₃O₇ groups"}, {"frequency_cm-1": 669, "symmetry": "B1 (∥ a)", "relative_intensity": 0, "raman_active": true, "kinetic_energy": "B 81%, O 17%", "motion": "bends B₃O₇ groups"}, {"frequency_cm-1": 673, "symmetry": "B2 (∥ b)", "relative_intensity": 0, "raman_active": true, "kinetic_energy": "B 81%, O 18%", "motion": "bends B₃O₇ groups"}, {"frequency_cm-1": 690, "symmetry": "B2 (∥ b)", "relative_intensity": 3, "raman_active": true, "kinetic_energy": "B 67%, O 32%", "motion": "bends B₃O₇ groups"}, {"frequency_cm-1": 695, "symmetry": "B1 (∥ a)", "relative_intensity": 3, "raman_active": true, "kinetic_energy": "O 51%, B 49%", "motion": "bends B₃O₇ groups"}, {"frequency_cm-1": 707, "symmetry": "A2", "relative_intensity": null, "raman_active": true, "kinetic_energy": "O 58%, B 39%", "motion": "bends B₃O₇ groups"}, {"frequency_cm-1": 708, "symmetry": "A1 (∥ c)", "relative_intensity": 0, "raman_active": true, "kinetic_energy": "B 58%, O 40%", "motion": "bends B₃O₇ groups"}, {"frequency_cm-1": 714, "symmetry": "B1 (∥ a)", "relative_intensity": 10, "raman_active": true, "kinetic_energy": "O 66%, B 32%", "motion": "bends B₃O₇ groups"}, {"frequency_cm-1": 723, "symmetry": "B2 (∥ b)", "relative_intensity": 2, "raman_active": true, "kinetic_energy": "O 83%"}, {"frequency_cm-1": 731, "symmetry": "A2", "relative_intensity": null, "raman_active": true, "kinetic_energy": "O 59%, B 39%", "motion": "bends B₃O₇ groups"}, {"frequency_cm-1": 735, "symmetry": "A1 (∥ c)", "relative_intensity": 0, "raman_active": true, "kinetic_energy": "O 80%"}, {"frequency_cm-1": 766, "symmetry": "B1 (∥ a)", "relative_intensity": 0, "raman_active": true, "kinetic_energy": "O 85%", "motion": "bends B₃O₇ groups"}, {"frequency_cm-1": 772, "symmetry": "A2", "relative_intensity": null, "raman_active": true, "kinetic_energy": "O 75%, B 16%", "motion": "bends B₃O₇ groups"}, {"frequency_cm-1": 773, "symmetry": "B2 (∥ b)", "relative_intensity": 3, "raman_active": true, "kinetic_energy": "O 70%, Si 15%", "motion": "bends B₃O₇ groups"}, {"frequency_cm-1": 777, "symmetry": "A1 (∥ c)", "relative_intensity": 7, "raman_active": true, "kinetic_energy": "O 56%, Si 32%"}, {"frequency_cm-1": 783, "symmetry": "B2 (∥ b)", "relative_intensity": 0, "raman_active": true, "kinetic_energy": "O 67%, Si 22%"}, {"frequency_cm-1": 789, "symmetry": "A2", "relative_intensity": null, "raman_active": true, "kinetic_energy": "O 61%, Si 28%"}, {"frequency_cm-1": 790, "symmetry": "B1 (∥ a)", "relative_intensity": 0, "raman_active": true, "kinetic_energy": "O 58%, Si 33%"}, {"frequency_cm-1": 812, "symmetry": "A1 (∥ c)", "relative_intensity": 0, "raman_active": true, "kinetic_energy": "O 72%, Si 16%"}, {"frequency_cm-1": 853, "symmetry": "B2 (∥ b)", "relative_intensity": 2, "raman_active": true, "kinetic_energy": "O 49%, B 35%, Si 16%"}, {"frequency_cm-1": 875, "symmetry": "A2", "relative_intensity": null, "raman_active": true, "kinetic_energy": "O 58%, Si 22%, B 20%"}, {"frequency_cm-1": 886, "symmetry": "A1 (∥ c)", "relative_intensity": 1, "raman_active": true, "kinetic_energy": "O 54%, B 45%", "motion": "bends B₃O₇ groups"}, {"frequency_cm-1": 904, "symmetry": "A2", "relative_intensity": null, "raman_active": true, "kinetic_energy": "B 63%, O 35%", "motion": "stretches B–O"}, {"frequency_cm-1": 905, "symmetry": "A1 (∥ c)", "relative_intensity": 39, "raman_active": true, "kinetic_energy": "B 59%, O 39%", "motion": "stretches B–O"}, {"frequency_cm-1": 908, "symmetry": "B2 (∥ b)", "relative_intensity": 2, "raman_active": true, "kinetic_energy": "B 59%, O 39%", "motion": "stretches B–O"}, {"frequency_cm-1": 908, "symmetry": "B1 (∥ a)", "relative_intensity": 0, "raman_active": true, "kinetic_energy": "B 59%, O 40%", "motion": "stretches B–O"}, {"frequency_cm-1": 953, "symmetry": "A2", "relative_intensity": null, "raman_active": true, "kinetic_energy": "O 45%, B 41%"}, {"frequency_cm-1": 962, "symmetry": "B2 (∥ b)", "relative_intensity": 61, "raman_active": true, "kinetic_energy": "O 44%, B 35%, Si 21%", "motion": "stretches Si–O"}, {"frequency_cm-1": 964, "symmetry": "B1 (∥ a)", "relative_intensity": 1, "raman_active": true, "kinetic_energy": "Si 41%, B 37%, O 22%", "motion": "stretches Si–O"}, {"frequency_cm-1": 966, "symmetry": "A1 (∥ c)", "relative_intensity": 0, "raman_active": true, "kinetic_energy": "Si 42%, B 36%, O 23%", "motion": "stretches Si–O"}, {"frequency_cm-1": 995, "symmetry": "B1 (∥ a)", "relative_intensity": 31, "raman_active": true, "kinetic_energy": "O 53%, B 31%, Si 16%", "motion": "stretches Si–O"}, {"frequency_cm-1": 1001, "symmetry": "B1 (∥ a)", "relative_intensity": 17, "raman_active": true, "kinetic_energy": "B 58%, O 36%", "motion": "stretches B–O"}, {"frequency_cm-1": 1001, "symmetry": "A1 (∥ c)", "relative_intensity": 0, "raman_active": true, "kinetic_energy": "O 49%, B 45%", "motion": "stretches B–O antisymmetrically"}, {"frequency_cm-1": 1009, "symmetry": "B1 (∥ a)", "relative_intensity": 18, "raman_active": true, "kinetic_energy": "O 67%, B 31%", "motion": "stretches B–O"}, {"frequency_cm-1": 1031, "symmetry": "B2 (∥ b)", "relative_intensity": 3, "raman_active": true, "kinetic_energy": "O 54%, B 39%", "motion": "stretches B–O"}, {"frequency_cm-1": 1034, "symmetry": "A1 (∥ c)", "relative_intensity": 1, "raman_active": true, "kinetic_energy": "O 67%, B 29%", "motion": "stretches B–O"}, {"frequency_cm-1": 1065, "symmetry": "A2", "relative_intensity": null, "raman_active": true, "kinetic_energy": "B 48%, O 43%", "motion": "stretches B–O"}, {"frequency_cm-1": 1073, "symmetry": "A1 (∥ c)", "relative_intensity": 3, "raman_active": true, "kinetic_energy": "O 58%, B 26%, Si 17%", "motion": "stretches B–O"}, {"frequency_cm-1": 1086, "symmetry": "B1 (∥ a)", "relative_intensity": 3, "raman_active": true, "kinetic_energy": "O 71%", "motion": "stretches B–O symmetrically"}, {"frequency_cm-1": 1088, "symmetry": "A2", "relative_intensity": null, "raman_active": true, "kinetic_energy": "O 48%, B 41%", "motion": "stretches B–O antisymmetrically"}, {"frequency_cm-1": 1089, "symmetry": "B2 (∥ b)", "relative_intensity": 6, "raman_active": true, "kinetic_energy": "O 56%, Si 22%, B 22%", "motion": "stretches Si–O"}, {"frequency_cm-1": 1108, "symmetry": "A2", "relative_intensity": null, "raman_active": true, "kinetic_energy": "O 64%, Si 19%, B 17%", "motion": "stretches B–O"}, {"frequency_cm-1": 1116, "symmetry": "B2 (∥ b)", "relative_intensity": 2, "raman_active": true, "kinetic_energy": "O 62%, B 31%", "motion": "stretches B–O antisymmetrically"}, {"frequency_cm-1": 1119, "symmetry": "A1 (∥ c)", "relative_intensity": 7, "raman_active": true, "kinetic_energy": "O 88%", "motion": "stretches B–O"}, {"frequency_cm-1": 1124, "symmetry": "A2", "relative_intensity": null, "raman_active": true, "kinetic_energy": "O 83%", "motion": "stretches B–O"}, {"frequency_cm-1": 1128, "symmetry": "B2 (∥ b)", "relative_intensity": 2, "raman_active": true, "kinetic_energy": "O 72%, B 23%", "motion": "stretches B–O"}, {"frequency_cm-1": 1129, "symmetry": "B1 (∥ a)", "relative_intensity": 0, "raman_active": true, "kinetic_energy": "O 82%", "motion": "stretches B–O antisymmetrically"}, {"frequency_cm-1": 1231, "symmetry": "A1 (∥ c)", "relative_intensity": 100, "raman_active": true, "kinetic_energy": "B 62%, O 37%", "motion": "stretches B–O antisymmetrically"}, {"frequency_cm-1": 1239, "symmetry": "A2", "relative_intensity": null, "raman_active": true, "kinetic_energy": "B 62%, O 37%", "motion": "stretches B–O antisymmetrically"}, {"frequency_cm-1": 1244, "symmetry": "B2 (∥ b)", "relative_intensity": 3, "raman_active": true, "kinetic_energy": "B 62%, O 37%", "motion": "stretches B–O"}, {"frequency_cm-1": 1254, "symmetry": "B1 (∥ a)", "relative_intensity": 0, "raman_active": true, "kinetic_energy": "B 62%, O 37%", "motion": "stretches B–O"}, {"frequency_cm-1": 1369, "symmetry": "A1 (∥ c)", "relative_intensity": 4, "raman_active": true, "kinetic_energy": "B 69%, O 31%", "motion": "stretches B–O"}, {"frequency_cm-1": 1371, "symmetry": "A2", "relative_intensity": null, "raman_active": true, "kinetic_energy": "B 69%, O 31%", "motion": "stretches B–O"}, {"frequency_cm-1": 1374, "symmetry": "B2 (∥ b)", "relative_intensity": 3, "raman_active": true, "kinetic_energy": "B 70%, O 30%", "motion": "stretches B–O"}, {"frequency_cm-1": 1381, "symmetry": "B1 (∥ a)", "relative_intensity": 0, "raman_active": true, "kinetic_energy": "B 72%, O 28%", "motion": "stretches B–O"}, {"frequency_cm-1": 1384, "symmetry": "B1 (∥ a)", "relative_intensity": 0, "raman_active": true, "kinetic_energy": "B 68%, O 32%", "motion": "stretches B–O"}, {"frequency_cm-1": 1390, "symmetry": "B2 (∥ b)", "relative_intensity": 0, "raman_active": true, "kinetic_energy": "B 69%, O 31%", "motion": "stretches B–O"}, {"frequency_cm-1": 1392, "symmetry": "A2", "relative_intensity": null, "raman_active": true, "kinetic_energy": "B 69%, O 31%", "motion": "stretches B–O"}, {"frequency_cm-1": 1398, "symmetry": "A1 (∥ c)", "relative_intensity": 9, "raman_active": true, "kinetic_energy": "B 69%, O 31%", "motion": "stretches B–O"}, {"frequency_cm-1": 1449, "symmetry": "A1 (∥ c)", "relative_intensity": 1, "raman_active": true, "kinetic_energy": "B 71%, O 29%", "motion": "stretches B–O"}, {"frequency_cm-1": 1480, "symmetry": "B2 (∥ b)", "relative_intensity": 44, "raman_active": true, "kinetic_energy": "B 69%, O 30%", "motion": "stretches B–O"}, {"frequency_cm-1": 1485, "symmetry": "A2", "relative_intensity": null, "raman_active": true, "kinetic_energy": "B 69%, O 30%", "motion": "stretches B–O"}, {"frequency_cm-1": 1522, "symmetry": "B1 (∥ a)", "relative_intensity": 23, "raman_active": true, "kinetic_energy": "B 69%, O 31%", "motion": "stretches B–O"}]}, "structure": {"cell": {"a": 9.286, "b": 10.051, "c": 6.953}, "sites": [["Cs", "4a", 0.0094, 0.181, 0], ["Si", "4a", 0.2347, 0.3874, 0.4859], ["B", "4a", 0.0423, 0.7084, 0.9571], ["B", "4a", 0.1608, 0.5527, 0.1867], ["B", "4a", 0.178, 0.5068, 0.8496], ["O", "4a", 0.0811, 0.6615, 0.151], ["O", "4a", 0.0953, 0.6127, 0.8083], ["O", "4a", 0.1073, 0.8385, 0.9222], ["O", "4a", 0.1133, 0.2777, 0.441], ["O", "4a", 0.2009, 0.5272, 0.3727], ["O", "4a", 0.2073, 0.47, 0.0395], ["O", "4a", 0.2407, 0.4266, 0.7144]], "relaxed_in": "r²SCAN", "starting_structure": "a measured one from the Crystallography Open Database"}, "ground_state": {"method": "r²SCAN", "program": "dft", "energy_above_hull_meV_per_atom": 0, "magnetic_order": "none"}, "notes_on_the_results": {"notes": ["The Born charges, as means over directions and each element's atoms, are 1.35 for Cs, 3.27 for Si, 2.22 for B and −1.61 for O. A line's dipole needn't follow from the mean Born charges, since their principal values run from 0.82 to 3.15 for B and from −3.05 to −0.63 for O."]}, "run_times": {"this_property": ["r²SCAN DFPT Γ-point phonons, permittivity and Born charges with their ground state (48 atoms, 16 k-points, further k-points of its own for the field's response): 10 min on 16 vCPUs (Intel Xeon)."]}}